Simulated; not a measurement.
{"formula": "La4Co3Ni", "space_group": "Pmm2", "property": "orbital make-up of the electronic states", "method": {"name": "r²SCAN, with Löwdin's projections of the states", "program": "our DFT code", "known_error": "In our tests on 61 crystals, our DFT code and VASP agreed within 0.05 eV on a centre and 1 point on a share nine times in ten, but another choice of orbitals often changes a share by 10 to 60% of itself, and typically moves a centre by 0.1 eV, or by 0.3 for an early metal's d and 0.7 for a metal's p."}, "notes": ["Our DFT code projects the states on free atoms' orbitals, made orthogonal by Löwdin's method, and our own script averages over energy, so counts and shares are approximate.", "A shell's centre is the mean energy of the middle 80% of its filled states, over all its element's atoms, and its marks are the means around their 10% and 90% points. Its count includes its share of the bonds, so a formally empty shell has one too.", "Energies are from the Fermi level, and states are counted down to −12 eV, or −17 for La 5d. A shell may have gaps between its marks, so its centre is a mean and needn't be a level. Weight in a distant band can pull a mark far out, and the centre too.", "Densities of states are of both spins, and are converged to about 5%, except beside narrow peaks and in dips. Those at the Fermi level are averaged over about 0.1 eV, so beside a steep edge they take in its tail.", "The rest of the states lies in shells that aren't named, such as most elements' outer s, or in no orbital, as between the atoms. Most metals' empty p shells aren't projected on, so their neighbours' counts and shares take in part of that weight.", "The d shell of La is wide enough to take in part of the neighbours' states, so its weight in the filled states and at the Fermi level can be too high.", "The f shell of La is empty in the free atom, so its count is mixed in from other states, and its weight in the filled states and at the Fermi level depends much on the projection.", "The remaining notes are on the crystal's structure and ground state.", "r²SCAN puts the magnetic metals Cr, Fe and Co too low in energy beside many of their compounds, so one that has been made can seem unstable, most of all where that element is among its competing phases.", "r²SCAN can give a metal moments that are too large, or that the real one lacks, and can choose the wrong order."], "caution": "The crystal's structure or ground state is in some doubt; see the notes after the results.", "structure": {"cell": {"a": 4.017, "b": 3.921, "c": 12.424}, "sites": [["La", "1a", 0, 0, 0], ["La", "1b", 0, 0.5, 0.2656], ["La", "1c", 0.5, 0, 0.4949], ["La", "1d", 0.5, 0.5, 0.7668], ["Co", "1a", 0, 0, 0.6752], ["Co", "1b", 0, 0.5, 0.5871], ["Co", "1c", 0.5, 0, 0.1832], ["Ni", "1d", 0.5, 0.5, 0.072]], "relaxed_in": "r²SCAN", "starting_structure": "a calculated one from the Alexandria database"}, "values": {"filled_shells": {"La 5d": {"electrons_per_atom": 2.3, "centre_eV": -1.71, "lower_mark_eV": -3.5, "upper_mark_eV": -0.4}, "La 4f": {"electrons_per_atom": 0.2, "centre_eV": -1.4, "lower_mark_eV": -3.0, "upper_mark_eV": -0.3}, "Co 3d": {"electrons_per_atom": 7.8, "centre_eV": -2.04, "lower_mark_eV": -3.5, "upper_mark_eV": -0.7}, "Ni 3d": {"electrons_per_atom": 8.8, "centre_eV": -2.02, "lower_mark_eV": -2.9, "upper_mark_eV": -1.0}}, "states_at_the_fermi_level_per_eV_per_atom": 0.67, "mean_states_per_eV_per_atom_in_ranges_from_the_fermi_level": {"−1.5 to 0 eV": 1.25, "−0.3 to 0 eV": 0.69, "0 to 0.3 eV": 0.7, "0 to 1.5 eV": 1.23}, "shares_at_the_fermi_level_percent": {"La 5d": 47, "Co 3d": 23, "Ni 3d": 6, "La 4f": 4, "the rest": 20}, "states_at_the_fermi_level_per_eV_per_atom_of_its_element": {"La 5d": 0.63, "La 4f": 0.059, "Co 3d": 0.4, "Ni 3d": 0.32}}, "ground_state": {"method": "r²SCAN", "program": "our DFT code", "energy_above_hull_meV_per_atom": 100, "magnetic_order": "antiferromagnetic"}, "notes_on_the_results": {"notes": ["Within 1.5 eV of the Fermi level the density of states, per eV and atom and averaged over about 0.1 eV, is highest (1.97) at −0.70 eV. Within 1.5 eV of the Fermi level it is lowest (0.65) at +0.10 eV.", "The remaining notes are on the crystal's structure and ground state.", "In its magnetic order, a distortion strains the crystal by up to 0.2% and shifts atoms by up to 0.01 Å, which is averaged out in the structure that is given."]}, "run_times": {"this_property": ["Our DFT code, r²SCAN single point with density of states (16 atoms, 135 k-points, 816-point k-mesh for the density of states, spin-polarised): 5.2 min on 16 vCPUs (AMD EPYC)."]}}